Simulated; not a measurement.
{"formula": "Co2NiGe", "space_group": "P4/mmm", "property": "magnetocrystalline anisotropy and orbital moments", "method": {"name": "r²SCAN with spin–orbit coupling, in the projected form, by second variation, summed by tetrahedra, without the spins' canting", "program": "dft", "known_error": "On 20 ferromagnetic metals in our tests, given their measured structures and orders, it had the measured easy direction for 16 and the anisotropy constant within a factor of two for 10, but another order can reverse its sign. r²SCAN has no unique form for spins that can tilt. On 60 random magnets with small cells, in the DFT code but with smearing, older PAW data and coarser k-meshes, the spin–orbit part in its multicollinear form, which we trust less, differed from the projected form's by a median of 21%, and had the other sign for 6."}, "notes": ["The anisotropy is for 0 K, and includes the dipolar energy. We haven't tested the orbital moments against measurements.", "The remaining notes are on the crystal's structure and ground state.", "r²SCAN puts the magnetic metals Cr, Fe and Co too low in energy beside many of their compounds, so one that has been made can seem unstable, most of all where that element is among its competing phases.", "r²SCAN can give a metal moments that are too large, or that the real one lacks, and can choose the wrong order."], "structure": {"cell": {"a": 3.483, "c": 3.757}, "sites": [["Co", "2e", 0, 0.5, 0.5], ["Ni", "1a", 0, 0, 0], ["Ge", "1c", 0.5, 0.5, 0]], "relaxed_in": "r²SCAN", "starting_structure": "a calculated one from the Alexandria database"}, "values": {"anisotropy_constant_MJ_per_m3": -1.59, "anisotropy_energy_meV_per_magnetic_atom": -0.23, "easy_plane_at_right_angles_to": "c", "direction_is_clear_of_the_k_point_error": true, "orbital_moments_μB": {"spins along c": {"Co": 0.059}, "spins along a": {"Co": 0.056}}}, "ground_state": {"method": "r²SCAN", "program": "dft", "energy_above_hull_meV_per_atom": 57, "magnetic_order": "antiferromagnetic"}, "notes_on_the_results": {"notes": ["In the calculated order, spins are parallel out to 3.48 Å, and opposed in all of the Co–Co pairs at 3.76 Å and in all at 4.49 Å. The real crystal's pattern can be another.", "Spin–orbit coupling is added to the collinear state by second variation. In r²SCAN the spin moments within atomic spheres are Co ±1.65 μB.", "The spins lie in the plane at right angles to c. Along c they cost 0.226 meV per magnetic atom more, so K = −1.59 MJ/m³, to within about 0.04 from the k-points and how they are summed.", "In meV per magnetic atom, the energy along a less that along c is made of −0.153 from spin–orbit coupling in second variation with smearing, −0.012 from removing the smearing and −0.061 from the dipolar fields between the atoms (without a sample's shape). Half the change in each element's spin–orbit energy is Co −0.125, Ni −0.023, Ge −0.002. That splits what two elements cause together equally between them, and would add up to the first part if second order were exact.", "Orbital moments are means over a site's atoms, projected on orthogonalised (Löwdin) atomic orbitals, in second variation, and positive where parallel to the atom's spin.", "The dipolar part is summed over the spin density of the run without spin–orbit coupling. It leaves out each atom's field on itself, taking an atom to be all the points that lie nearest to it.", "In its projected form, r²SCAN sees the spin density only along the direction that is being tested, so a tilt of the spins away from that direction has no exchange field. Symmetry lets the spins cant when they lie along some of these directions. The projected form leaves out the energy of that canting, which can exceed the whole anisotropy, and reverse its sign.", "The finest k-mesh has 3,456 points. The directions' energies are summed on it by tetrahedra, which have no smearing but converge more slowly with the k-mesh. The density, the spin and orbital moments and the elements' shares have a Gaussian smearing of 0.1 eV. The PAW data and the cutoff, of 561 eV, are the defaults of the DFT code."]}, "run_times": {"this_property": ["r²SCAN single point (8 atoms, 432 k-points, spin-polarised): 42 s on 4 vCPUs (Intel Xeon).", "NumPy and SciPy, dipolar sum over the spin density: 5 s on 4 vCPUs (Intel Xeon).", "r²SCAN single point with force-theorem magnetic anisotropy, continued from the converged state (8 atoms, 432 k-points, 3,456-point k-mesh for the non-self-consistent bands, spin-polarised): 5.6 min on 4 vCPUs (Intel Xeon).", "Together these used 26 vCPU-minutes."]}}